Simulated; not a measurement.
{"formula": "InAs", "space_group": "F-43m", "property": "point defect", "of": {"defect": "interstitial Ni"}, "method": {"name": "r²SCAN+rVV10 supercell at one k-point, searched from several starting structures in PBEsol, corrected for its size, and set against HSE06's band edges, with the energies of the states that are stable or nearly so from a larger supercell of 128 atoms", "program": "VASP 6.6.1, with our DFT code for the band edges and the permittivity, and pydefect 0.10.1 for the correction", "known_error": "Twenty-nine levels of Ti to Cu, nearly all in tetrahedral semiconductors, were 0.2 eV from measured ones on average, but both in gaps of over 3.5 eV were 0.8 too high; formation energies were 0.5 eV off for Schottky and Frenkel pairs, nearly all in halides, and a like calculation of neutral oxygen vacancies was 0.8 eV off; those tests had no larger supercell. This method failed a later check on impurities in Ge, which was that check's only host with a gap under 1 eV. It missed 7 of 21 measured levels, and we allowed at most a fifth. With each missed one put at a band edge, it was off by 24% of the gap on average, and a guess of mid-gap by 23%. That leaves out 9 more, which it hadn't settled or hadn't been run for."}, "notes": ["Charges from +4 to 0 were calculated, in a supercell of 54 atoms whose images lie 12.9 Å apart. There, at one mean-value k-point, away from Γ, VASP relaxed 26 defect structures with PBEsol, and then, with r²SCAN+rVV10, the best at each charge that the defect held. A relaxation stops, often at its first step in the second functional, once it is predicted to gain under 4 meV more in the first or 8 meV in the second, and that gain is counted. One that runs out of steps may have up to 50 meV left. The size correction (after Kumagai and Oba) uses a static permittivity of 14.9, from our DFT code's perturbation theory with r²SCAN. That functional gives this crystal a direct gap of only 0.15 eV, so the permittivity is a rough one, from a coarse k-mesh that avoids the points of high symmetry."], "caution": "Some of these results are doubtful; see the notes after them.", "structure": {"cell": {"a": 6.082}, "sites": [["In", "4a", 0, 0, 0], ["As", "4c", 0.25, 0.25, 0.25]], "relaxed_in": "r²SCAN+rVV10", "starting_structure": "a measured one from the Crystallography Open Database"}, "values": {"host_band_gap_eV": 0.43, "stable_charges": [1, 0], "further_charges_may_be_stable": true, "transition_levels": [{"charges": "+1/0", "above_valence_band_eV": null, "below_conduction_band_eV": null}], "formation_energy_with_fermi_level_at_valence_band_top_eV": {"+3": 2.2, "+2": 1.76, "+1": 1.29, "0": null}, "formation_energy_with_fermi_level_in_mid_gap_eV": 1.5, "growth_for_these_energies": {"favours_the_defect": "most", "chemical_potentials_from_elements_at_0_K_eV": {"Ni": -0.21}, "in_equilibrium_with": ["solid Ni₁₁As₈ from the Materials Project", "solid Ni₂In₃ from the Materials Project"]}, "unpaired_electrons": {"+1": 1}}, "ground_state": {"method": "r²SCAN+rVV10", "program": "our DFT code", "energy_above_hull_meV_per_atom": 0, "magnetic_order": "none"}, "notes_on_the_results": {"notes": ["Aligned by the mean electrostatic potential, HSE06's valence-band top lies 0.14 eV below r²SCAN+rVV10's, and its conduction-band bottom 0.16 eV above r²SCAN+rVV10's, whose gap is 0.13 eV with the supercell's settings. Unless it is said below, a deep level stays put while those edges move, so its depth changes by that edge's shift.", "With r²SCAN+rVV10, VASP also relaxed the states that are stable or nearly so in a larger supercell, of 128 atoms whose images lie 17.2 Å apart, and corrected them likewise. That changed their energies by +0.04 eV at +1 and +0.03 eV at 0. The results include those changes, while the structures and any other state's energy are the first cell's. Counting from the valence-band top, the first cell alone gave (+1/0) not settled.", "The level (+1/0) isn't given: a further electron may well be held like the one before it, but this method can't show how deeply. It isn't known whether the defect can turn negative.", "At a charge of +1, with one unpaired electron and 73% of the atoms' spin on one Ni, it has 3 As at 2.40 to 2.46 Å and 3 In at 2.73 Å.", "From its element at 0 K, whatever else that would form, it costs 0.21 eV less.", "Where Ni has a partly filled d or f shell, its levels are less sure, since r²SCAN misplaces such a shell. At a charge of +3 a state with one unpaired electron lay lowest in PBEsol, but had some of its charge in a band. So the one that was kept, with three unpaired electrons, may be an excited state, and that charge more stable than it seems.", "These further numbers aren't settled. By r²SCAN+rVV10's own states, at +4, +3, +2, +1 and 0, (+1/0) lies 0.06 eV inside the conduction band.", "These numbers aren't settled, and are only for information. With the Fermi level at the valence-band top, the formation energy came out at 1.71 eV or less at a charge of 0. A bound isn't a run's energy, but that of the next charge with a weakly bound carrier added.", "With the Fermi level at the valence-band top, the formation energy is 3.11 eV at a charge of +4. By these runs that charge is never stable, and in a larger cell the defect may not keep it.", "At a charge of +3 and +2, where it isn't stable, the last carriers may be the band's own, which only so small a cell holds near the defect. Only its likeliest places were calculated, so a lower one may have been missed. Only the nearest neighbours are listed, so longer bonds may be left out.", "The functionals r²SCAN+rVV10 and HSE06 agree that this defect can turn positive (a donor level), and that it is stable at a charge of +1 and 0. A level counts here however deep it is, and needn't dope the crystal. Further charges may be stable in each. No level has a value in two of them. These results aren't independent: the hybrid starts from r²SCAN+rVV10's structures and spins and tries no other charge, and r²SCAN+rVV10 takes HSE06's band edges. The defect wasn't calculated in DD-RSH-CAM.", "Across a series of dopants between the atoms in this crystal, r²SCAN+rVV10 and HSE06 only partly agree on the trend of the levels that both give as values. Among 6 dopants, 15 pairs of those levels have the same charges and lie at least 5% of the gap apart in some functional, and both put 11 of these pairs in the same order. That leaves out any level that one of them doesn't settle, on which they may agree less. On whether a dopant can turn positive, negative, both or neither anywhere in the gap, they agree for 11 of the 11 whose stable charges both give. DD-RSH-CAM has too few of those levels to be compared.", "The remaining notes are on the crystal's structure and ground state.", "In r²SCAN+rVV10, a gap as narrow as this crystal's is often half the real one, or less."]}, "run_times": {"this_property": ["Our DFT code, r²SCAN single point, 2 runs (2 atoms): 2 s (6×6×6 k-mesh) and 6 s (9×9×9 k-mesh) on 4 vCPUs (AMD EPYC 9R45).", "Our DFT code, r²SCAN single point with band energies, 4 runs (2 atoms, 7×7×7 k-mesh): from 3 s (bands at 2 k-points) to 5 s (bands at 4 k-points) on 4 vCPUs, summing to 16 s.", "Our DFT code, HSE06 single point with band energies, 2 runs (2 atoms, 7×7×7 k-mesh): 5 s (bands at 1 k-point) and 17 s (bands at 2 k-points) on 16 vCPUs (AMD EPYC).", "Our DFT code, r²SCAN DFPT permittivity and Born charges with their ground state (2 atoms, 5×5×5 k-mesh): 16 s on 4 vCPUs (Intel Xeon Platinum 8488C).", "Our DFT code, r²SCAN DFPT Γ-point phonons with their ground state (2 atoms, 5×5×5 k-mesh): 31 s on 4 vCPUs (Intel Xeon Platinum 8259CL).", "pydefect, finite-size charge corrections, 29 runs: 2 to 4 s each on 4 vCPUs (AMD EPYC), summing to 87 s.", "Its runs, timed or not, include those on the perfect crystal, and any on an element, but not those behind its hull of competing phases."]}}